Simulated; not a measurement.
{"formula": "MgMn4Cr2O12", "space_group": "C2", "property": "Bader charges", "method": {"name": "r²SCAN+U+rVV10 (U = 1.7 eV on Mn and 1 eV on Cr), with Bader's analysis of the density", "program": "our DFT code", "known_error": "In our tests on over 100 crystals, our DFT code's and VASP's mean charges of an element differed by 0.01 e in the median, and by about 0.3 e at most, in perchlorates, where our DFT code's match a calculation with all the electrons."}, "notes": ["Sites are numbered by element in the order of the structure's list, and are given only where an element's atoms differ by 0.05 e or more.", "A Bader charge is not an oxidation state: in a salt it's usually smaller, and in an alloy it also counts how the atoms share the space.", "Our own script averages the atoms' charges, and gives any maximum of the density on a bond between two like atoms of a non-metal or metalloid to those atoms.", "The remaining notes are on the crystal's structure and ground state.", "In our tests on oxides, the gap in r²SCAN with a U missed measured ones by 0.5 eV on average, and was about as often too wide as too narrow.", "r²SCAN+U+rVV10 can choose the wrong magnetic order, or give one to a crystal that really has none."], "caution": "The crystal's structure or ground state is in some doubt; see the notes after the results.", "values": {"mean_charges_e": {"Mg": 1.78, "Mn": 1.97, "Cr": 1.86, "O": -1.12}, "charges_of_unlike_sites_e": {"O1": -1.21, "O2": -1.03, "O3": -1.2, "O4": -0.99, "O5": -1.04, "O6": -1.22}, "mean_basin_volumes_Å3": {"Mg": 5.2, "Mn": 6.8, "Cr": 7.6, "O": 13.0}}, "structure": {"cell": {"a": 8.642, "b": 4.972, "c": 9.574, "beta": 99.12}, "sites": [["Mg", "2a", 0, 0.0813, 0], ["Mn", "4c", 0.0427, 0.4175, 0.2643], ["Mn", "4c", 0.1248, 0.9147, 0.7358], ["Cr", "4c", 0.2106, 0.9147, 0.2669], ["O", "4c", 0.0192, 0.7597, 0.154], ["O", "4c", 0.1014, 0.5878, 0.6378], ["O", "4c", 0.1337, 0.2393, 0.8465], ["O", "4c", 0.0541, 0.0881, 0.3633], ["O", "4c", 0.2265, 0.5704, 0.3627], ["O", "4c", 0.3174, 0.7499, 0.8461]], "relaxed_in": "r²SCAN+U+rVV10 (U = 1.7 eV on Mn and 1 eV on Cr)", "starting_structure": "a calculated one from the Materials Project"}, "ground_state": {"method": "r²SCAN+U+rVV10", "program": "our DFT code", "energy_above_hull_meV_per_atom": 90, "magnetic_order": "ferromagnetic", "kind_of_order_is_decided_in_this_method": false}, "notes_on_the_results": {"notes": ["The remaining notes are on the crystal's structure and ground state.", "The crystal's relaxation moved far from the starting structure.", "The magnetic order is undecided, since the lowest states are too close to rank with confidence.", "The gap depends on the order: in r²SCAN+U+rVV10 and on the same k-points, another state, with opposed spins and no net moment, has a gap that is 0.08 eV wider."]}, "run_times": {"this_property": ["Our DFT code, r²SCAN+U+rVV10 single point with Bader charges (19 atoms, 200 k-points, spin-polarised): 72 s on 16 vCPUs (AMD EPYC)."]}}